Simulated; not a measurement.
{"formula": "Cs3Sn2Br7", "space_group": "I4/mmm", "property": "band gap", "method": {"name": "HSE06, without phonons or spin–orbit coupling, but for the values that name the coupling", "program": "dft", "known_error": "In our tests on 31 oxides and halides of Zn, Cd, Ga, In, Ge, Sn or Sb, HSE06's gap was nearly always narrower than the measured one, by 0.55 eV on average."}, "notes": ["The change that spin–orbit coupling makes to the gap is from HSE06 made self-consistent with it.", "If this is a halide perovskite, its gap with the coupling is far too narrow: in our tests by 0.5 eV with germanium, and in static cubic cells by 1.1 to 2.1 with tin and 1.5 with lead.", "Coordinates of k are in the reciprocal axes of the conventional cell."], "structure": {"cell": {"a": 5.765, "c": 29.273}, "sites": [["Cs", "2a", 0, 0, 0], ["Cs", "4e", 0, 0, 0.1797], ["Sn", "4e", 0, 0, 0.3995], ["Br", "2b", 0, 0, 0.5], ["Br", "4e", 0, 0, 0.3007], ["Br", "8g", 0, 0.5, 0.0961]], "relaxed_in": "r²SCAN+rVV10", "starting_structure": "a calculated one from the Alexandria database"}, "values": {"band_gap_eV": 1.3, "gap_type": "direct", "valence_top_at": "zone-boundary point k = (0.5, 0.5, 0)", "conduction_bottom_at": "zone-boundary point k = (0.5, 0.5, 0)", "least_direct_gap_eV": 1.3, "band_gap_with_spin_orbit_eV": 1.08, "least_direct_gap_with_spin_orbit_eV": 1.08}, "ground_state": {"method": "r²SCAN+rVV10", "program": "dft", "energy_above_hull_meV_per_atom": 9, "band_gap_eV": 1.02, "band_gap_with_spin_orbit_eV": 0.81, "magnetic_order": "none"}, "run_times": {"this_property": ["HSE06 single point with band energies, 2 runs (12 atoms): 17 s (9 k-points, bands at 1 k-point) and 24 s (49 k-points, bands at 2 k-points) on 16 vCPUs (Intel Xeon).", "HSE06+SOC single point with band energies (12 atoms, 9 k-points, bands at 1 k-point): 48 s on 16 vCPUs (Intel Xeon).", "Together these used 24 vCPU-minutes."]}}